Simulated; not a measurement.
{"formula": "LiF", "space_group": "Fm-3m", "property": "the optical frequencies, with the atoms that move in each", "method": {"name": "lattice dynamics at Γ, starting from the crystal as relaxed in revPBE+D3", "program": "our DFT code", "run_in": "revPBE+D3", "as_run": ["Our DFT code calculated the vibrations at Γ by perturbation theory in revPBE+D3, for the relaxed crystal."], "in_general": "The harmonic frequencies at the zone centre of the primitive cell are calculated in the ground state's own method and magnetic order, for a metal or an insulator. They leave out the longitudinal shift, anharmonicity and the rest of the zone, so they can't show that a crystal is stable. Against 15 or more crystals' measurements, r²SCAN's and HSE06's highest frequency was typically 2 or 3% off, more if soft. Our DFT code gives the force constants, or VASP the forces on displaced atoms, from which our own scripts take them. The scripts impose the crystal's symmetry and the acoustic sum rule, and find the modes."}, "notes": ["Our DFT code calculated the vibrations at Γ by perturbation theory in revPBE+D3, for the relaxed crystal."], "values": {"lowest_optical_vibration_at_Γ_in_cm⁻¹": 318, "highest_vibration_at_Γ_without_the_longitudinal_shift_in_cm⁻¹": 318}, "structure": {"cell": {"a": 4.003}, "sites": [["Li", "4a", 0, 0, 0], ["F", "4b", 0.5, 0.5, 0.5]], "relaxed_in": "revPBE+D3", "starting_structure": "a measured one from the Crystallography Open Database"}, "notes_on_the_results": {"notes": ["Optical vibrations at Γ in cm⁻¹: 318 (×3). Its kinetic energy is 73% Li and 27% F. In a polar crystal these are the transverse frequencies.", "Each element's frequency in cm⁻¹, if one of its atoms moved in every primitive cell, all in step, with the other atoms held, as a root mean square over sites and directions: Li 272 and F 165. That leaves out the forces between an atom and its own copies, the nearest 2.8 Å away, so an atom that moved alone could be far faster. The root mean square of all the frequencies at Γ, with the three acoustic ones as zero, is 225 cm⁻¹."]}, "run_times": {"this_calculation": ["Our DFT code, revPBE+D3 DFPT Γ-point phonons with their ground state (2 atoms, 8×8×8 k-mesh): 2 s on 4 vCPUs (Intel Xeon)."]}}